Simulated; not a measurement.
{"material": "amorphous Be₀.₅Hf₀.₅O₀.₉₁N₀.₃₉ on Si", "family": "amorphous insulators on silicon, germanium and other cubic channels", "design": {"channel": "Si", "host": "Hf", "guest": "Be", "share": 0.5, "nitrogen": 0.3}, "what": "one periodic stack of amorphous Be₀.₅Hf₀.₅O₀.₉₁N₀.₃₉ and Si(001), with two interfaces", "formula": "Be30Hf30N28O64Si88", "method": "A stack is periodic, with two abrupt interfaces on Si(001), and has no native oxide, interlayer, hydrogen or fixed charge. The insulator has just enough extra anions to take the electrons of the faces' cut bonds. The insulator was melted and quenched between the faces by the learned potential PET-MAD, with every mass set to 25 u, under restraints that keep the channel whole, its back bonds free of anions, the anions apart and the film unpolarised. Then r²SCAN relaxed it for up to about eight steps at one k-point, with the channel's inner planes held, and lined up the two sides by the potentials at their atoms. The insulator's edges are medians over 6 cells of the glass alone, which PET-MAD quenched and r²SCAN relaxed. They are from PBE0 with 1/ε∞ of exact exchange, in one snapshot of PET-MAD's zero-point and 300 K vibrations. The channel's edges are HSE06's at r²SCAN's lattice, with the valence edge raised as spin–orbit coupling raises r²SCAN's. The code is our DFT code, but for the channel's lattice and spin–orbit shift and the glass's ε∞, which are VASP's.", "check_against_measurements": {"summary": "This method failed its check, against internal photoemission from one group on 12 channels and photoemission from seven groups on silicon. Between channels, a change in the insulator's conduction edge over the channel's valence edge was 0.68 eV off (root mean square), where 0.5 was allowed and predicting no change gives 0.70. A change of insulator was 0.69 eV off for electrons, against 0.64, and 0.87 for holes, against 0.92. Without silica, both were about twice as far off as predicting no change. Against internal photoemission, the conduction edges of insulators other than silica lay 0.5 eV too low on silicon, on average, and 0.5 eV too high on germanium. Barriers for holes were 0.7 eV too high on average, and Al₂O₃'s and HfO₂'s on silicon 0.9 to 2.3 eV too high. Nine of the alloy channels weren't compared, SiGe among them. The channel's gap, which the barrier for electrons subtracts, is unchecked, as are the density, the permittivity and the bonds.", "properties": {}}, "caveats": ["The potential feels no long-range field, and it sets where the ions near the interface end up, and so the interface's dipole. Melting eight pairs again in r²SCAN moved their mean barriers by up to 0.7 eV, and the standard errors leave that out.", "A stack has a gap if r²SCAN gives it over 0.3 eV at its one k-point. The others are averaged in, and the mean is unsound if they are the majority.", "By our own rule, a cell is partly crystallised if its cations' strongest Bragg peak is over half a perfect crystal's. Glassy ones have 0.15 to 0.4 of it, and some lie between.", "The hybrid's gaps of these glasses can miss those of real films by about 2 eV either way. Silica's is 9.9 eV against a measured 8.9 (Afanas'ev and Stesmans, 2000)."], "against_photoemission": "This very pair wasn't compared. In the check's Al₂Hf₂O₇ on Si, the insulator's conduction edge over the channel's valence edge is 0.76 eV below one group's measured value, and the barrier for holes is 1.77 eV above one group's measured value. In the check's HfO₂ on Si, the insulator's conduction edge over the channel's valence edge is 0.65 eV below the median of 3 series of measurements (whose values span 0.1 eV), and the barrier for holes is 1.12 eV above the median of 6 series of measurements (whose values span 0.6 eV). In the check's Hf₀.₇Si₀.₃O₂ on Si, the insulator's conduction edge over the channel's valence edge is 0.37 eV below the median of 2 series of measurements (whose values span 0.5 eV), and the barrier for holes is 1.20 eV above the median of 2 series of measurements (whose values span 0.6 eV). In the check's Hf₀.₉Si₀.₁O₂ on Si, the insulator's conduction edge over the channel's valence edge is 0.25 eV below one group's measured value, and the barrier for holes is 0.63 eV above one group's measured value. Nitrogen moves the valence edge, and this design may miss by another amount.", "this_stack": {"electron_barrier_ev": 1.509, "hole_barrier_ev": 2.161, "r2scan_gap_at_one_k_point_ev": 1.294}, "mean_of_all_stacks": {"electron_barrier_ev": 1.34, "hole_barrier_ev": 2.327, "percent_with_a_gap": 80.0}, "partly_crystallised": false, "strongest_bragg_peak_of_the_cations": 0.18, "mean_atom_of_the_channel_faces": {"bonds_to_insulator_anions": 2.0, "bonds_to_insulator_cations": 0.062, "bonds_along_the_face": 0.0, "share_with_under_four_bonds": 0.0}, "largest_force_left_ev_angstrom": 0.165, "quench_ps": 13.8, "structure_from_learned_potential": {"lattice_angstrom": [[10.88, 0.0, 0.0], [0.0, 10.88, 0.0], [0.0, 0.0, 29.34]], "sites_fractional": [["Si", 0.9722, 0.003, 0.4638], ["Si", 0.2774, 0.2737, 0.4589], ["Si", 0.0418, 0.5127, 0.4597], ["Si", 0.2352, 0.7489, 0.4697], ["Si", 0.5216, 0.9977, 0.4646], ["Si", 0.7184, 0.2232, 0.4629], ["Si", 0.4913, 0.4783, 0.469], ["Si", 0.778, 0.7735, 0.4661], ["Si", 0.1356, 0.3735, 0.4114], ["Si", 0.3813, 0.1172, 0.4196], ["Si", 0.1233, 0.8869, 0.4217], ["Si", 0.3831, 0.6331, 0.4245], ["Si", 0.6227, 0.3744, 0.418], ["Si", 0.8648, 0.1283, 0.4146], ["Si", 0.6331, 0.8679, 0.4168], ["Si", 0.8812, 0.623, 0.4213], ["Si", 0.9985, 0.2501, 0.3703], ["Si", 0.2506, 0.0006, 0.3725], ["Si", 0.003, 0.7526, 0.3734], ["Si", 0.2602, 0.5097, 0.3711], ["Si", 0.4993, 0.2483, 0.3713], ["Si", 0.7474, 0.9985, 0.3693], ["Si", 0.5007, 0.7487, 0.3724], ["Si", 0.7533, 0.5006, 0.3733], ["Si", 0.125, 0.125, 0.3245], ["Si", 0.375, 0.375, 0.3245], ["Si", 0.125, 0.625, 0.3245], ["Si", 0.375, 0.875, 0.3245], ["Si", 0.625, 0.125, 0.3245], ["Si", 0.875, 0.375, 0.3245], ["Si", 0.625, 0.625, 0.3245], ["Si", 0.875, 0.875, 0.3245], ["Si", 0.0, 0.0, 0.2781], ["Si", 0.25, 0.25, 0.2781], ["Si", 0.0, 0.5, 0.2781], ["Si", 0.25, 0.75, 0.2781], ["Si", 0.5, 0.0, 0.2781], ["Si", 0.75, 0.25, 0.2781], ["Si", 0.5, 0.5, 0.2781], ["Si", 0.75, 0.75, 0.2781], ["Si", 0.125, 0.375, 0.2318], ["Si", 0.375, 0.125, 0.2318], ["Si", 0.125, 0.875, 0.2318], ["Si", 0.375, 0.625, 0.2318], ["Si", 0.625, 0.375, 0.2318], ["Si", 0.875, 0.125, 0.2318], ["Si", 0.625, 0.875, 0.2318], ["Si", 0.875, 0.625, 0.2318], ["Si", 0.0, 0.25, 0.1854], ["Si", 0.25, 0.0, 0.1854], ["Si", 0.0, 0.75, 0.1854], ["Si", 0.25, 0.5, 0.1854], ["Si", 0.5, 0.25, 0.1854], ["Si", 0.75, 0.0, 0.1854], ["Si", 0.5, 0.75, 0.1854], ["Si", 0.75, 0.5, 0.1854], ["Si", 0.125, 0.125, 0.1391], ["Si", 0.375, 0.375, 0.1391], ["Si", 0.125, 0.625, 0.1391], ["Si", 0.375, 0.875, 0.1391], ["Si", 0.625, 0.125, 0.1391], ["Si", 0.875, 0.375, 0.1391], ["Si", 0.625, 0.625, 0.1391], ["Si", 0.875, 0.875, 0.1391], ["Si", 0.9991, 0.9961, 0.0903], ["Si", 0.2495, 0.2498, 0.0907], ["Si", 0.9992, 0.4968, 0.0926], ["Si", 0.2547, 0.7475, 0.0883], ["Si", 0.4967, 0.9985, 0.0923], ["Si", 0.7587, 0.2418, 0.0902], ["Si", 0.4977, 0.4982, 0.0931], ["Si", 0.756, 0.748, 0.0906], ["Si", 0.1155, 0.3689, 0.0444], ["Si", 0.3754, 0.1232, 0.0436], ["Si", 0.1275, 0.8778, 0.0417], ["Si", 0.3752, 0.6094, 0.0408], ["Si", 0.6222, 0.3687, 0.05], ["Si", 0.8748, 0.1076, 0.0381], ["Si", 0.6166, 0.8668, 0.0471], ["Si", 0.8848, 0.6201, 0.0425], ["Si", 0.0324, 0.212, 0.9942], ["Si", 0.2413, 0.0166, 0.9927], ["Si", 0.0357, 0.7241, 0.9946], ["Si", 0.2159, 0.5095, 0.9951], ["Si", 0.5106, 0.2425, 0.9991], ["Si", 0.7033, 0.0048, 0.9954], ["Si", 0.5273, 0.7174, 0.9972], ["Si", 0.7276, 0.5058, 0.0041], ["Hf", 0.6219, 0.8149, 0.8933], ["Be", 0.0811, 0.0448, 0.8076], ["N", 0.0892, 0.1782, 0.657], ["Be", 0.9954, 0.4045, 0.8619], ["O", 0.4885, 0.7128, 0.7627], ["Hf", 0.1037, 0.5675, 0.6971], ["O", 0.3918, 0.1577, 0.886], ["O", 0.8623, 0.4385, 0.577], ["O", 0.1334, 0.7133, 0.7366], ["Hf", 0.8666, 0.8461, 0.5566], ["O", 0.9188, 0.0558, 0.8226], ["Be", 0.8127, 0.9979, 0.7115], ["O", 0.9601, 0.2746, 0.9499], ["N", 0.2756, 0.481, 0.5693], ["Hf", 0.358, 0.9809, 0.8598], ["Hf", 0.7563, 0.4078, 0.8683], ["O", 0.4907, 0.3516, 0.599], ["Hf", 0.1743, 0.7566, 0.8128], ["O", 0.7311, 0.9129, 0.9505], ["Be", 0.188, 0.3637, 0.5467], ["Hf", 0.107, 0.9248, 0.9112], ["Be", 0.7068, 0.6251, 0.805], ["O", 0.3229, 0.1537, 0.6074], ["N", 0.3498, 0.815, 0.6889], ["N", 0.6045, 0.1209, 0.9782], ["N", 0.1262, 0.7513, 0.8822], ["O", 0.5062, 0.725, 0.5623], ["O", 0.9383, 0.0059, 0.9163], ["O", 0.9384, 0.6739, 0.6801], ["N", 0.4571, 0.3061, 0.9484], ["N", 0.7428, 0.1037, 0.7388], ["Be", 0.0352, 0.312, 0.6357], ["Hf", 0.714, 0.2003, 0.6772], ["N", 0.0933, 0.2821, 0.5827], ["O", 0.3248, 0.2859, 0.7663], ["O", 0.8794, 0.0393, 0.5725], ["N", 0.8354, 0.863, 0.7306], ["O", 0.0351, 0.8995, 0.6744], ["Be", 0.4653, 0.1989, 0.6015], ["N", 0.1643, 0.0145, 0.8568], ["Be", 0.5253, 0.9734, 0.56], ["O", 0.0255, 0.1126, 0.4994], ["O", 0.1122, 0.596, 0.6202], ["O", 0.9739, 0.7016, 0.812], ["Hf", 0.1809, 0.8877, 0.7179], ["N", 0.1587, 0.6435, 0.9723], ["O", 0.7197, 0.7183, 0.5139], ["N", 0.5571, 0.9872, 0.8818], ["O", 0.6011, 0.1498, 0.8128], ["N", 0.3678, 0.7833, 0.8578], ["Be", 0.8547, 0.8843, 0.925], ["Hf", 0.9263, 0.1702, 0.8845], ["O", 0.4092, 0.5473, 0.8941], ["Be", 0.6275, 0.0598, 0.7685], ["O", 0.1692, 0.42, 0.7352], ["O", 0.9595, 0.7832, 0.949], ["O", 0.3037, 0.8707, 0.7751], ["O", 0.6365, 0.615, 0.986], ["Hf", 0.9921, 0.0309, 0.629], ["Be", 0.2482, 0.5302, 0.6232], ["Be", 0.4215, 0.4476, 0.5641], ["Be", 0.1517, 0.1275, 0.5234], ["N", 0.2978, 0.5614, 0.6752], ["Hf", 0.6409, 0.8253, 0.7407], ["O", 0.9836, 0.4302, 0.6597], ["N", 0.8686, 0.3016, 0.8313], ["O", 0.5406, 0.4102, 0.6907], ["Be", 0.6218, 0.0166, 0.8348], ["Be", 0.8274, 0.6116, 0.719], ["O", 0.802, 0.5329, 0.8205], ["N", 0.4904, 0.7654, 0.9437], ["N", 0.0782, 0.1897, 0.7717], ["Hf", 0.9516, 0.6729, 0.8838], ["Hf", 0.5759, 0.1684, 0.9122], ["Be", 0.6159, 0.5285, 0.6779], ["Be", 0.3943, 0.6758, 0.6736], ["Hf", 0.4395, 0.6148, 0.8252], ["O", 0.6859, 0.5833, 0.5899], ["O", 0.1308, 0.6343, 0.4744], ["O", 0.7233, 0.6587, 0.7538], ["N", 0.54, 0.4938, 0.5246], ["Be", 0.9319, 0.8096, 0.6949], ["O", 0.5394, 0.6474, 0.6639], ["O", 0.0696, 0.917, 0.7795], ["Hf", 0.448, 0.2664, 0.8193], ["Be", 0.3259, 0.0374, 0.5783], ["Hf", 0.8816, 0.5932, 0.6182], ["O", 0.4693, 0.9271, 0.5105], ["O", 0.045, 0.8904, 0.5801], ["Hf", 0.2536, 0.2651, 0.9168], ["Hf", 0.6171, 0.7662, 0.6164], ["N", 0.1557, 0.1344, 0.9649], ["O", 0.4129, 0.9277, 0.5945], ["Be", 0.4692, 0.316, 0.6587], ["O", 0.3789, 0.3783, 0.4698], ["O", 0.8345, 0.0541, 0.6625], ["Hf", 0.8831, 0.206, 0.7731], ["N", 0.9174, 0.4842, 0.8993], ["Be", 0.8956, 0.4022, 0.9442], ["O", 0.0464, 0.4765, 0.8198], ["Be", 0.3847, 0.7875, 0.7435], ["Hf", 0.1354, 0.6099, 0.5505], ["Hf", 0.1996, 0.2098, 0.7134], ["O", 0.2694, 0.6032, 0.7984], ["O", 0.5277, 0.1195, 0.5643], ["N", 0.7323, 0.2474, 0.6088], ["N", 0.762, 0.2735, 0.5164], ["O", 0.8025, 0.77, 0.6176], ["Hf", 0.4364, 0.9831, 0.6718], ["O", 0.9532, 0.6734, 0.5585], ["Hf", 0.371, 0.4437, 0.7262], ["Be", 0.1928, 0.2072, 0.6151], ["N", 0.2487, 0.7719, 0.5295], ["Be", 0.4, 0.814, 0.5467], ["O", 0.631, 0.1006, 0.4805], ["O", 0.2738, 0.9281, 0.9446], ["O", 0.0834, 0.2837, 0.8728], ["O", 0.219, 0.0191, 0.5452], ["Be", 0.1641, 0.889, 0.5513], ["N", 0.6795, 0.9181, 0.7997], ["O", 0.5097, 0.9909, 0.7394], ["O", 0.9307, 0.522, 0.7407], ["O", 0.2312, 0.417, 0.9506], ["N", 0.8789, 0.8878, 0.4868], ["O", 0.8336, 0.3054, 0.7143], ["O", 0.5638, 0.3571, 0.872], ["O", 0.2984, 0.344, 0.8524], ["O", 0.6007, 0.8862, 0.6701], ["Be", 0.6064, 0.6349, 0.5394], ["O", 0.6153, 0.666, 0.844], ["O", 0.6655, 0.9271, 0.5714], ["N", 0.0543, 0.4485, 0.5134], ["O", 0.4755, 0.4487, 0.7894], ["Be", 0.8798, 0.4314, 0.6998], ["O", 0.5269, 0.1708, 0.6578], ["O", 0.333, 0.3099, 0.6786], ["Be", 0.4725, 0.4203, 0.9102], ["Hf", 0.715, 0.1195, 0.5609], ["O", 0.376, 0.0842, 0.805], ["N", 0.8197, 0.8064, 0.8754], ["Hf", 0.674, 0.4005, 0.5698], ["Hf", 0.1626, 0.343, 0.8041], ["O", 0.7541, 0.217, 0.9003], ["Be", 0.9375, 0.5499, 0.7941], ["Hf", 0.9497, 0.3148, 0.54], ["O", 0.2257, 0.248, 0.5109], ["O", 0.7636, 0.4244, 0.9595], ["Hf", 0.3246, 0.7041, 0.9194], ["Be", 0.3725, 0.0107, 0.7606], ["O", 0.763, 0.5261, 0.6771], ["Hf", 0.8712, 0.8763, 0.804], ["N", 0.2877, 0.0488, 0.7124]]}, "structure_after_r2scan": {"lattice_angstrom": [[10.88, 0.0, 0.0], [0.0, 10.88, 0.0], [0.0, 0.0, 29.34]], "sites_fractional": [["Si", 0.9785, 0.0026, 0.4626], ["Si", 0.2819, 0.2861, 0.4614], ["Si", 0.0433, 0.5217, 0.4602], ["Si", 0.2342, 0.7569, 0.4673], ["Si", 0.5238, 0.0092, 0.4666], ["Si", 0.721, 0.2314, 0.4642], ["Si", 0.494, 0.4898, 0.4675], ["Si", 0.7798, 0.781, 0.4675], ["Si", 0.1374, 0.3796, 0.4129], ["Si", 0.3805, 0.1245, 0.4217], ["Si", 0.1236, 0.8893, 0.4189], ["Si", 0.3829, 0.6391, 0.4232], ["Si", 0.6227, 0.3783, 0.418], ["Si", 0.8676, 0.1332, 0.4163], ["Si", 0.6327, 0.8751, 0.4186], ["Si", 0.8792, 0.6267, 0.4225], ["Si", 0.0015, 0.2529, 0.3709], ["Si", 0.2539, 0.0048, 0.3721], ["Si", 0.0023, 0.752, 0.3727], ["Si", 0.2612, 0.5119, 0.3707], ["Si", 0.5001, 0.2504, 0.3715], ["Si", 0.7498, 0.0025, 0.3701], ["Si", 0.5041, 0.7535, 0.3721], ["Si", 0.7544, 0.5022, 0.373], ["Si", 0.125, 0.125, 0.3245], ["Si", 0.375, 0.375, 0.3245], ["Si", 0.125, 0.625, 0.3245], ["Si", 0.375, 0.875, 0.3245], ["Si", 0.625, 0.125, 0.3245], ["Si", 0.875, 0.375, 0.3245], ["Si", 0.625, 0.625, 0.3245], ["Si", 0.875, 0.875, 0.3245], ["Si", 0.0, 0.0, 0.2781], ["Si", 0.25, 0.25, 0.2781], ["Si", 0.0, 0.5, 0.2781], ["Si", 0.25, 0.75, 0.2781], ["Si", 0.5, 0.0, 0.2781], ["Si", 0.75, 0.25, 0.2781], ["Si", 0.5, 0.5, 0.2781], ["Si", 0.75, 0.75, 0.2781], ["Si", 0.125, 0.375, 0.2318], ["Si", 0.375, 0.125, 0.2318], ["Si", 0.125, 0.875, 0.2318], ["Si", 0.375, 0.625, 0.2318], ["Si", 0.625, 0.375, 0.2318], ["Si", 0.875, 0.125, 0.2318], ["Si", 0.625, 0.875, 0.2318], ["Si", 0.875, 0.625, 0.2318], ["Si", 0.0, 0.25, 0.1854], ["Si", 0.25, 0.0, 0.1854], ["Si", 0.0, 0.75, 0.1854], ["Si", 0.25, 0.5, 0.1854], ["Si", 0.5, 0.25, 0.1854], ["Si", 0.75, 0.0, 0.1854], ["Si", 0.5, 0.75, 0.1854], ["Si", 0.75, 0.5, 0.1854], ["Si", 0.125, 0.125, 0.1391], ["Si", 0.375, 0.375, 0.1391], ["Si", 0.125, 0.625, 0.1391], ["Si", 0.375, 0.875, 0.1391], ["Si", 0.625, 0.125, 0.1391], ["Si", 0.875, 0.375, 0.1391], ["Si", 0.625, 0.625, 0.1391], ["Si", 0.875, 0.875, 0.1391], ["Si", 0.9961, 0.9979, 0.0917], ["Si", 0.2491, 0.2495, 0.0915], ["Si", 0.9968, 0.4982, 0.093], ["Si", 0.2523, 0.7482, 0.0896], ["Si", 0.4965, 0.9996, 0.0928], ["Si", 0.7561, 0.2442, 0.091], ["Si", 0.4961, 0.501, 0.0934], ["Si", 0.7552, 0.7483, 0.0907], ["Si", 0.1145, 0.3702, 0.0465], ["Si", 0.3728, 0.1222, 0.044], ["Si", 0.1208, 0.8759, 0.0445], ["Si", 0.3721, 0.6132, 0.0413], ["Si", 0.6197, 0.3706, 0.0506], ["Si", 0.8712, 0.1102, 0.0399], ["Si", 0.6165, 0.8688, 0.0477], ["Si", 0.8814, 0.6192, 0.042], ["Si", 0.0284, 0.2144, 0.9975], ["Si", 0.2321, 0.0136, 0.9965], ["Si", 0.0322, 0.7254, 0.9952], ["Si", 0.2136, 0.5108, 0.9974], ["Si", 0.5064, 0.2459, 0.0005], ["Si", 0.7024, 0.0099, 0.9971], ["Si", 0.5245, 0.7225, 0.9981], ["Si", 0.7217, 0.5069, 0.0035], ["Hf", 0.624, 0.8304, 0.8975], ["Be", 0.0808, 0.0571, 0.8117], ["N", 0.091, 0.2, 0.6594], ["Be", 0.9944, 0.4118, 0.8646], ["O", 0.4895, 0.7345, 0.7678], ["Hf", 0.1081, 0.5881, 0.6957], ["O", 0.3763, 0.1265, 0.9061], ["O", 0.8618, 0.4581, 0.5783], ["O", 0.1403, 0.7314, 0.7376], ["Hf", 0.8759, 0.8609, 0.5574], ["O", 0.9223, 0.0697, 0.8252], ["Be", 0.8212, 0.0075, 0.7113], ["O", 0.9566, 0.2783, 0.9534], ["N", 0.2792, 0.4973, 0.5679], ["Hf", 0.356, 0.991, 0.8594], ["Hf", 0.7588, 0.4177, 0.8751], ["O", 0.4949, 0.3762, 0.5898], ["Hf", 0.1788, 0.7637, 0.8139], ["O", 0.7312, 0.918, 0.9518], ["Be", 0.1854, 0.3791, 0.5469], ["Hf", 0.1024, 0.927, 0.9127], ["Be", 0.713, 0.645, 0.8154], ["O", 0.3233, 0.1924, 0.6077], ["N", 0.3551, 0.8378, 0.6945], ["N", 0.6049, 0.1266, 0.9799], ["N", 0.1251, 0.7541, 0.8831], ["O", 0.505, 0.745, 0.5629], ["O", 0.9365, 0.0133, 0.9192], ["O", 0.9583, 0.696, 0.6743], ["N", 0.4555, 0.3127, 0.95], ["N", 0.7577, 0.115, 0.7401], ["Be", 0.0319, 0.3335, 0.638], ["Hf", 0.7285, 0.2169, 0.6799], ["N", 0.09, 0.3053, 0.5854], ["O", 0.3256, 0.3134, 0.7701], ["O", 0.8791, 0.0529, 0.574], ["N", 0.8391, 0.8693, 0.73], ["O", 0.0428, 0.9235, 0.6764], ["Be", 0.4478, 0.243, 0.5885], ["N", 0.1625, 0.0236, 0.86], ["Be", 0.5191, 0.9958, 0.5646], ["O", 0.0424, 0.0999, 0.4988], ["O", 0.1236, 0.6051, 0.6202], ["O", 0.9799, 0.7154, 0.8119], ["Hf", 0.1847, 0.9101, 0.7215], ["N", 0.1567, 0.6452, 0.9746], ["O", 0.7227, 0.735, 0.5169], ["N", 0.5588, 0.9975, 0.8805], ["O", 0.61, 0.1675, 0.8125], ["N", 0.3581, 0.7893, 0.8597], ["Be", 0.8565, 0.8901, 0.9257], ["Hf", 0.9271, 0.1779, 0.8878], ["O", 0.4026, 0.5553, 0.8964], ["Be", 0.6392, 0.0741, 0.7694], ["O", 0.1663, 0.4383, 0.7357], ["O", 0.9588, 0.7866, 0.9495], ["O", 0.3066, 0.895, 0.7806], ["O", 0.6325, 0.6188, 0.9866], ["Hf", 0.9997, 0.05, 0.6289], ["Be", 0.2579, 0.5477, 0.6224], ["Be", 0.4251, 0.4723, 0.5578], ["Be", 0.1635, 0.1298, 0.5221], ["N", 0.3016, 0.5841, 0.6764], ["Hf", 0.6424, 0.8418, 0.7432], ["O", 0.9774, 0.4507, 0.6618], ["N", 0.8738, 0.3175, 0.8361], ["O", 0.538, 0.4358, 0.6951], ["Be", 0.6274, 0.0328, 0.8352], ["Be", 0.812, 0.6258, 0.7287], ["O", 0.8136, 0.5565, 0.8303], ["N", 0.4879, 0.776, 0.9453], ["N", 0.0828, 0.2081, 0.7766], ["Hf", 0.9499, 0.6745, 0.8826], ["Hf", 0.5708, 0.1728, 0.9143], ["Be", 0.6127, 0.5516, 0.6803], ["Be", 0.3972, 0.7008, 0.6766], ["Hf", 0.4417, 0.6319, 0.8289], ["O", 0.6826, 0.6006, 0.5932], ["O", 0.1303, 0.6445, 0.4745], ["O", 0.7225, 0.6789, 0.7647], ["N", 0.5478, 0.5209, 0.5212], ["Be", 0.9404, 0.824, 0.6938], ["O", 0.5409, 0.6731, 0.6673], ["O", 0.0708, 0.9321, 0.7817], ["Hf", 0.4638, 0.2921, 0.8173], ["Be", 0.3314, 0.0644, 0.5855], ["Hf", 0.877, 0.612, 0.6199], ["O", 0.4686, 0.9425, 0.5137], ["O", 0.053, 0.9051, 0.5808], ["Hf", 0.2532, 0.2608, 0.9211], ["Hf", 0.6163, 0.7914, 0.6175], ["N", 0.1482, 0.133, 0.9698], ["O", 0.4208, 0.9653, 0.6059], ["Be", 0.4762, 0.3161, 0.6756], ["O", 0.3858, 0.3859, 0.4766], ["O", 0.8448, 0.0696, 0.6634], ["Hf", 0.888, 0.2233, 0.7768], ["N", 0.9233, 0.4894, 0.905], ["Be", 0.8961, 0.4079, 0.9486], ["O", 0.0508, 0.4912, 0.8241], ["Be", 0.3894, 0.8143, 0.7484], ["Hf", 0.1386, 0.6235, 0.5507], ["Hf", 0.1991, 0.2322, 0.7165], ["O", 0.2757, 0.6066, 0.7975], ["O", 0.5218, 0.143, 0.5641], ["N", 0.7308, 0.2662, 0.6104], ["N", 0.7639, 0.2874, 0.5172], ["O", 0.8008, 0.7908, 0.6175], ["Hf", 0.4453, 0.0063, 0.6767], ["O", 0.9574, 0.6878, 0.562], ["Hf", 0.3655, 0.473, 0.7302], ["Be", 0.1908, 0.235, 0.6168], ["N", 0.2527, 0.7867, 0.5266], ["Be", 0.4064, 0.8186, 0.536], ["O", 0.6348, 0.1092, 0.4832], ["O", 0.2588, 0.9162, 0.9512], ["O", 0.0885, 0.2937, 0.8759], ["O", 0.2301, 0.0346, 0.5516], ["Be", 0.1739, 0.9045, 0.5522], ["N", 0.688, 0.9366, 0.8003], ["O", 0.5146, 0.0061, 0.7449], ["O", 0.9274, 0.5489, 0.7436], ["O", 0.2285, 0.4151, 0.9544], ["N", 0.8844, 0.8912, 0.4872], ["O", 0.8343, 0.3296, 0.7198], ["O", 0.5637, 0.3668, 0.8745], ["O", 0.3147, 0.3312, 0.8575], ["O", 0.6072, 0.9069, 0.6733], ["Be", 0.6086, 0.6561, 0.5396], ["O", 0.6144, 0.6777, 0.8516], ["O", 0.6567, 0.9506, 0.5755], ["N", 0.0564, 0.4624, 0.5147], ["O", 0.4865, 0.4686, 0.7914], ["Be", 0.88, 0.4558, 0.7034], ["O", 0.5424, 0.189, 0.6751], ["O", 0.3381, 0.3285, 0.6847], ["Be", 0.4654, 0.4264, 0.9116], ["Hf", 0.7126, 0.1359, 0.563], ["O", 0.3815, 0.1109, 0.8096], ["N", 0.8237, 0.8162, 0.8756], ["Hf", 0.6729, 0.4213, 0.5687], ["Hf", 0.1697, 0.3556, 0.8102], ["O", 0.7525, 0.2204, 0.9014], ["Be", 0.944, 0.568, 0.797], ["Hf", 0.9472, 0.3349, 0.5427], ["O", 0.2244, 0.2586, 0.5128], ["O", 0.7557, 0.427, 0.9577], ["Hf", 0.3176, 0.7118, 0.9229], ["Be", 0.3777, 0.0366, 0.7645], ["O", 0.7602, 0.5568, 0.6835], ["Hf", 0.8764, 0.8882, 0.8042], ["N", 0.292, 0.0722, 0.7166]]}, "definitions": "The barrier for holes is the channel's valence edge less the insulator's, and that for electrons is the insulator's conduction edge less the channel's. By our own rule, the glass's valence edge passes over one filled level for every 20 anions, which in oxides usually puts it 0.2 to 0.7 eV under the highest, and with nitrogen can put it further. Its conduction edge passes over up to as many empty levels that are spread over fewer than ten atoms.", "run_times": ["r²SCAN and HSE06 on the channel's crystal in our DFT code (8 atoms): 26 s on 16 vCPUs (Intel Xeon).", "melt, quench and vibrations of the glass with PET-MAD, 6 runs (120 atoms): 2,384 to 2,789 s each on 4 vCPUs (AMD EPYC).", "r²SCAN relaxation of the glass in our DFT code, 6 runs (120 atoms): 161 to 2,088 s each on 16 vCPUs (AMD EPYC, Intel Xeon).", "levels of the glass in our DFT code, once with HSE06 and twice with dielectric-dependent PBE0, 6 runs (120 atoms): 482 to 999 s each on 16 vCPUs (AMD EPYC, Intel Xeon).", "melt and quench of the insulator on the channel with PET-MAD, 10 runs (240 atoms): 552 to 3,649 s each on 16 vCPUs (AMD EPYC, Intel Xeon).", "r²SCAN relaxation of the stack in our DFT code, 10 runs (240 atoms): 148 to 358 s each on 16 vCPUs (AMD EPYC, Intel Xeon)."]}